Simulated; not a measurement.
{"formula": "Mg2SiSe4", "space_group": "Pnma", "property": "point defect", "of": {"defect": "Se vacancy", "site": ["Se", "8d", 0.1673, 0.5212, 0.2491]}, "method": {"name": "r²SCAN supercell at one k-point, searched from several starting structures in PBEsol, corrected for its size, and set against HSE06's band edges", "program": "VASP 6.6.1, with our DFT code for the band edges and the permittivity, and pydefect 0.10.1 for the correction", "known_error": "Seven anion vacancies' levels were 0.6 eV from measured ones on average; formation energies were 0.5 eV off for Schottky and Frenkel pairs, nearly all in halides, and a like calculation of neutral oxygen vacancies was 0.8 eV off."}, "notes": ["Charges from +2 to 0 were calculated, in a supercell of 56 atoms whose images lie 10.0 Å apart. There, at one mean-value k-point, away from Γ, VASP relaxed nine defect structures with PBEsol, and then, with r²SCAN, the best at each charge that the defect held. A relaxation stops, often at its first step in the second functional, once it is predicted to gain under 4 meV more in the first or 8 meV in the second, and that gain is counted. One that runs out of steps may have up to 50 meV left. The size correction (after Kumagai and Oba) uses a static permittivity of 9.4 to 10.7 by axis. Of three sites it is on the one that is lowest at a charge of +2, by 0.11 and 0.13 eV in PBEsol. Its other charges were started only there, and on another site its levels may differ.", "The remaining notes are on the crystal's structure and ground state.", "The gap in r²SCAN is typically 20 to 30% too narrow, by our tests."], "caution": "Some of these results are doubtful; see the notes after them.", "values": {"host_band_gap_eV": 3.07, "stable_charges": [2, 1, 0], "further_charges_may_be_stable": true, "transition_levels": [{"charges": "+2/+1", "above_valence_band_eV": 0.94, "below_conduction_band_eV": 2.13}, {"charges": "+1/0", "above_valence_band_eV": 1.2, "below_conduction_band_eV": 1.87}], "formation_energy_with_fermi_level_at_valence_band_top_eV": {"+2": -0.12, "+1": 0.82, "0": 2.02}, "formation_energy_with_fermi_level_in_mid_gap_eV": 2.02, "growth_for_these_energies": {"favours_the_defect": "most", "chemical_potentials_from_elements_at_0_K_eV": {"Se": -0.85}, "in_equilibrium_with": ["elemental Si", "solid MgSe from the Materials Project"]}, "opposite_growth": {"chemical_potentials_from_elements_at_0_K_eV": {"Se": 0.0}, "in_equilibrium_with": ["elemental Se"], "adds_to_formation_energy_eV": 0.85}, "unpaired_electrons": {"+2": 0, "+1": 1, "0": 0}, "capture_of_a_carrier": {"charge_before": 1, "captures": "electron", "zero_phonon_line_eV": 1.87, "relaxation_energy_eV": 1.03, "mean_phonon_energy_meV": 33, "huang_rhys_factor": 31.3, "classical_barrier_to_nonradiative_capture_eV": 0.17, "emission_peak_if_radiative_eV": 0.83, "emission_width_at_300_K_eV": 0.58}}, "structure": {"cell": {"a": 13.405, "b": 7.831, "c": 6.254}, "sites": [["Mg", "4a", 0, 0, 0], ["Mg", "4c", 0.2318, 0.25, 0.4939], ["Si", "4c", 0.4111, 0.25, 0.9045], ["Se", "4c", 0.0677, 0.25, 0.7431], ["Se", "4c", 0.4076, 0.25, 0.2646], ["Se", "8d", 0.1673, 0.5212, 0.2491]], "relaxed_in": "r²SCAN", "starting_structure": "a calculated one from the Materials Project"}, "ground_state": {"method": "r²SCAN", "program": "our DFT code", "energy_above_hull_meV_per_atom": 0, "magnetic_order": "none"}, "notes_on_the_results": {"notes": ["Aligned by the mean electrostatic potential, HSE06's valence-band top lies 0.35 eV below r²SCAN's, and its conduction-band bottom 0.11 eV above r²SCAN's, whose gap is 2.61 eV with the supercell's settings. Unless it is said below, a deep level stays put while those edges move, so its depth changes by that edge's shift.", "At a charge of +2, its nearest Si (at first 2.29 Å away) moves about 0.6 Å outwards, and its 3 nearest Mg (at first 2.75 Å away) move about 0.3 Å outwards. At a charge of +1, with one unpaired electron and 47% of the atoms' spin on one Si, its nearest Si (at first 2.29 Å away) moves about 0.05 Å outwards, and its 3 nearest Mg (at first 2.75 Å away) move about 0.25 Å outwards. At a charge of 0, its nearest Si (at first 2.29 Å away) moves about 0.4 Å inwards, and its 3 nearest Mg (at first 2.75 Å away) move about 0.2 Å outwards.", "At a charge of +1 the defect can capture an electron from the conduction-band bottom, which frees 1.87 eV. The atoms then move, by 3.3 amu^½ Å in mass-weighted distance, and give 1.03 eV to phonons, so the emission peaks at 0.83 eV. Of that relaxation, 0.15 eV is the correction for the cell's size, mostly for the ions' polarisation beyond it. The motion and its forces are only those within the cell. By the forces that set off that motion, the phonons' mean energy is 33 meV, and so the Huang–Rhys factor is 31. That makes the band 0.43 eV wide at half its height in the cold, and 0.58 eV at 300 K. The two states' parabolas cross 0.17 eV up, which is the classical barrier to capture without light. Any error in HSE06's gap passes into these energies. Stiff modes rule the phonons' mean energy, so the Huang–Rhys factor is a lower bound. In our tests in GaN, this method's emission peaks were 0.15 to 0.9 eV too low.", "No run was made at a negative charge, since the search stops where PBEsol shows no level of the defect's own for more electrons, so such a state isn't ruled out.", "With the Fermi level at the conduction-band bottom, Si on Se's site and a distant vacancy of Si together cost 0.7 eV less, so there this vacancy may turn into such a pair. A separate search, for the crystal's doping limits, found this defect lower, with a formation energy at the valence-band top of 8.00 eV at a charge of −2, though perhaps on another site. So a stable charge or a level may be missing or wrong here.", "With the Fermi level less than 0.06 eV above the valence-band top its energy is below zero, so it would form until it had pushed the Fermi level back.", "HSE06 often makes so wide a gap too narrow, by a few tenths of an eV or, in the widest, by over 2 eV, so levels may lie further from one edge or both than is given, and one just inside the true gap may be missed. The edges' error also passes into the formation energies of charged states, and of those with a shallow or localised carrier."]}, "run_times": {"this_property": ["Our DFT code, r²SCAN single point (28 atoms, 18 k-points): 23 s on 4 vCPUs (AMD EPYC).", "Our DFT code, HSE06 single point (28 atoms, 18 k-points): 1.9 min on 32 vCPUs (AMD EPYC).", "Our DFT code, r²SCAN single point with band energies (28 atoms, 32 k-points, bands at 4 k-points): 14 s on 16 vCPUs (AMD EPYC).", "Our DFT code, r²SCAN DFPT Γ-point phonons, permittivity and Born charges with their ground state (28 atoms, 24 k-points, further k-points of its own for the field's response): 3.7 min on 16 vCPUs (AMD EPYC).", "pydefect, finite-size charge corrections, 9 runs: 2 to 3 s each on 4 vCPUs (Intel Xeon), summing to 19 s.", "Its runs, timed or not, include those on the perfect crystal, and any on an element, but not those behind its hull of competing phases."]}}